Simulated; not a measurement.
{"formula": "AsO2", "space_group": "Pnma", "property": "point defect", "of": {"defect": "O vacancy", "site": ["O", "4c", 0.4069, 0.25, 0.4434]}, "method": {"name": "DD-RSH-CAM supercell at one k-point, with the atoms held where r²SCAN+rVV10 left them after a search in PBEsol, and corrected for its size", "program": "VASP 6.6.1, with our DFT code for the band gap and the permittivities, and pydefect 0.10.1 for the correction", "known_error": "Seven anion vacancies' levels were 0.2 eV from measured ones on average."}, "notes": ["Charges from +2 to −2 were calculated, in a supercell of 96 atoms whose images lie 11.1 Å apart. There, at one mean-value k-point, away from Γ, VASP relaxed 13 defect structures with PBEsol, and then, with r²SCAN+rVV10, the best at each charge that the defect held. A relaxation stops, often at its first step in the second functional, once it is predicted to gain under 4 meV more in the first or 8 meV in the second, and that gain is counted. One that runs out of steps may have up to 50 meV left. The size correction (after Kumagai and Oba) uses a static permittivity of 5.6 to 14.2 by axis. Of three sites it is on the one that is lowest at a charge of 0, by 0.58 and 0.72 eV in PBEsol. Its other charges were started only there, and on another site its levels may differ.", "Only the nearest neighbours are listed, so longer bonds may be left out.", "In our tests on nine oxides of Zn, Cd or main-group metals, DD-RSH-CAM's gap was always wider than the measured one, by 0.7 eV on average. So this gap may be too wide, and levels may lie nearer one edge or both than is given.", "The remaining notes are on the crystal's structure and ground state.", "The gap in r²SCAN+rVV10 is typically 20 to 30% too narrow, by our tests."], "caution": "Some of these results are doubtful; see the notes after them.", "values": {"host_band_gap_eV": 7.21, "stable_charges": null, "transition_levels": [{"charges": "+2/0", "above_valence_band_eV": null, "below_conduction_band_eV": null}, {"charges": "0/-2", "above_valence_band_eV": null, "below_conduction_band_eV": null}]}, "structure": {"cell": {"a": 8.458, "b": 5.242, "c": 7.251}, "sites": [["As", "4c", 0.0722, 0.25, 0.1731], ["As", "4c", 0.2665, 0.25, 0.8044], ["O", "4c", 0.2495, 0.25, 0.0555], ["O", "4c", 0.4069, 0.25, 0.4434], ["O", "8d", 0.0846, 0.5045, 0.321]], "relaxed_in": "r²SCAN+rVV10", "starting_structure": "a measured one from the Crystallography Open Database"}, "ground_state": {"method": "r²SCAN+rVV10", "program": "our DFT code", "energy_above_hull_meV_per_atom": 0, "magnetic_order": "none"}, "notes_on_the_results": {"notes": ["From another starting structure this defect rearranged the whole cell, so a lower form exists, its energies are upper limits, and its levels may be wrong.", "VASP then ran DD-RSH-CAM on five of the defect's structures and on the perfect cell, with the atoms held. Those are the states that were stable in r²SCAN or might become so, and the hybrid hasn't tested any other charge. The valence-band top is the perfect cell's highest level, moved by r²SCAN's step from its k-point to the true top, and the gap of 7.2 eV is DD-RSH-CAM's by our DFT code. DD-RSH-CAM's share of exact exchange falls from 100% at short range to 28% at long range, which is the inverse of the crystal's electronic permittivity, and is half way between at 0.4 Å.", "The study in r²SCAN has these doubts. At a charge of +2, but for the move of the valence-band top to HSE06's, holes are bound hardly more deeply than in the perfect crystal, if at all, and may lie on the host. So that charge isn't counted. At a charge of −2, but for the move of the conduction-band bottom to HSE06's, electrons are bound hardly more deeply than in the perfect crystal, if at all, and may lie on the host. So that charge isn't counted. A separate search, for the crystal's doping limits, found this defect lower, with a formation energy at the valence-band top of 8.36 eV at a charge of −2, though perhaps on another site. So a stable charge or a level may be missing or wrong here. Whether a charge more positive than 0 is stable isn't known, since that turns on an energy that this method can't give. Whether a charge more negative than 0 is stable isn't known, since that turns on an energy that this method can't give. The hybrid ran only on its structures, so a level beside a charge of +2 and −2 isn't settled here either.", "As the Fermi level rises through the gap, the defect's charge seems to go from +2 to 0, then −2. (+2/0) isn't settled, and came out 1.81 eV above the valence-band top and 5.40 eV below the conduction-band bottom. It takes more than one electron at once (negative U), and there the charge +1 lies 0.39 eV higher. (0/−2) isn't settled, and came out 5.53 eV above the valence-band top and 1.68 eV below the conduction-band bottom. It takes more than one electron at once (negative U), and there the charge −1 lies 0.67 eV higher.", "Counting from the valence-band top, the study from r²SCAN+rVV10's energies, in HSE06's gap of 5.5 eV, has (+2/0) at 0.83 eV; (0/−2) at 4.14 eV. That puts (+2/0) 4.70 eV and (0/−2) 1.39 eV below HSE06's conduction-band bottom. Not all of that study's levels are settled.", "At a charge of 0, its nearest As (at first 1.63 Å away) moves about 0.2 Å inwards. At a charge of −2, one O atom nearby moves 1.0 Å towards the site, and then has 3 As at 1.97 to 2.13 Å. At a charge of +2, one O atom nearby moves 1.2 Å, to lie between two empty sites, and then has 2 As at 1.77 to 1.80 Å, while one other O atom moves 0.7 Å towards the site.", "At a charge of −2, DD-RSH-CAM leaves a force of 2.1 eV/Å, net of any in the perfect cell, on an atom, so that state might gain up to some tenths of an eV by relaxing.", "The remaining notes are on the crystal's structure and ground state.", "Only estimates put some other structures of this formula higher, so one may still be lower. They rest partly on a stored DFT result in ABINIT's r²SCAN, shifted by a fit to the scale of our DFT code's r²SCAN+rVV10, and partly on structures that a learned potential relaxed, and DFT didn't."]}, "run_times": {"this_property": ["Our DFT code, r²SCAN DFPT permittivity and Born charges with their ground state (24 atoms, 36 k-points, further k-points of its own for the field's response): 20 s on 16 vCPUs (AMD EPYC).", "Our DFT code, RPA@r²SCAN dielectric matrix at one q-point with its ground state (24 atoms, 2 k-points, 1,341 empty bands, 150 eV screening cutoff): 34 s on 16 vCPUs (AMD EPYC).", "Our DFT code, DD-RSH-CAM single point (24 atoms, 24 k-points): 84 s on 16 vCPUs (AMD EPYC).", "Our DFT code, DD-RSH-CAM's screened stand-in single point with band energies (24 atoms, 24 k-points, bands at 4 k-points): 1.9 min on 16 vCPUs (AMD EPYC).", "Our DFT code, r²SCAN single point, 2 runs (24 atoms): 12 s (36 k-points) and 29 s (120 k-points) on 4 vCPUs (AMD EPYC).", "Our DFT code, r²SCAN single point with band energies, 3 runs (24 atoms, 36 k-points): from 8 s (bands at 27 k-points) to 12 s (bands at 66 k-points) on 16 vCPUs (AMD EPYC), summing to 31 s.", "Our DFT code, r²SCAN single point with band energies (24 atoms, 64 k-points, bands at 4 k-points): 18 s on 4 vCPUs (AMD EPYC).", "Our DFT code, HSE06 single point with band energies (24 atoms, 24 k-points, bands at 4 k-points): 97 s on 16 vCPUs (AMD EPYC).", "Our DFT code, r²SCAN DFPT Γ-point phonons, permittivity and Born charges with their ground state (24 atoms, 36 k-points, further k-points of its own for the field's response): 63 s on 16 vCPUs (AMD EPYC).", "pydefect, finite-size charge corrections, 16 runs: 2 to 4 s each on 4 vCPUs, summing to 43 s.", "Its runs, timed or not, include those on the perfect crystal, and the semilocal search for the defect's structures."]}}